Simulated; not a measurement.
{"formula": "C7H7Cl2NO2S", "space_group": "P-1", "property": "Bader charges", "method": {"name": "r²SCAN+rVV10, with Bader's analysis of the density", "program": "our DFT code", "known_error": "In our tests on over 100 crystals, our DFT code's and VASP's mean charges of an element differed by 0.01 e in the median, and by about 0.3 e at most, in perchlorates, where our DFT code's match a calculation with all the electrons."}, "notes": ["Sites are numbered by element in the order of the structure's list, and are given only where an element's atoms differ by 0.05 e or more.", "A Bader charge is not an oxidation state: in a salt it's usually smaller, and in an alloy it also counts how the atoms share the space.", "Our own script averages the atoms' charges, and gives any maximum of the density on a bond between two like atoms of a non-metal or metalloid to those atoms.", "The remaining notes are on the crystal's structure and ground state.", "In a crystal of molecules, the gap in r²SCAN+rVV10 was typically 35 to 45% narrower than by G₀W₀ in our tests."], "values": {"mean_charges_e": {"C": 0.07, "H": 0.16, "O": -1.39, "N": -1.49, "S": 3.18, "Cl": -0.23}, "charges_of_unlike_sites_e": {"C1": 0.05, "C2": 0.03, "C3": 0.09, "C4": 0.09, "C5": 0.39, "C6": 0.02, "C7": -0.19, "H1": 0.09, "H2": 0.1, "H3": 0.1, "H4": 0.09, "H5": 0.11, "H6": 0.1, "H7": 0.5}, "mean_basin_volumes_Å3": {"C": 10.0, "H": 5.6, "O": 18.2, "N": 13.7, "S": 5.6, "Cl": 28.1}}, "structure": {"cell": {"a": 5.089, "b": 8.243, "c": 10.827, "alpha": 79.57, "beta": 90.3, "gamma": 82.92}, "sites": [["C", "2i", 0.05, 0.269, 0.3448], ["C", "2i", 0.0617, 0.2836, 0.0875], ["C", "2i", 0.1002, 0.8186, 0.8412], ["C", "2i", 0.1049, 0.8252, 0.7115], ["C", "2i", 0.2163, 0.3686, 0.2727], ["C", "2i", 0.2211, 0.3764, 0.1432], ["C", "2i", 0.2469, 0.7814, 0.2674], ["H", "2i", 0.0465, 0.2622, 0.4455], ["H", "2i", 0.0705, 0.2878, -0.0128], ["H", "2i", 0.0998, 0.7531, 0.2036], ["H", "2i", 0.1609, 0.7905, 0.3581], ["H", "2i", 0.3271, 0.8955, 0.227], ["H", "2i", 0.3516, 0.4505, 0.0857], ["H", "2i", 0.3661, 0.4244, 0.4351], ["O", "2i", 0.3216, 0.3635, 0.6067], ["O", "2i", 0.371, 0.3891, 0.8304], ["N", "2i", 0.3828, 0.4481, 0.3396], ["S", "2i", 0.4883, 0.3811, 0.7111], ["Cl", "2i", 0.2836, 0.9403, 0.913], ["Cl", "2i", 0.2982, 0.9522, 0.6175]], "relaxed_in": "r²SCAN+rVV10", "starting_structure": "a measured one from the Crystallography Open Database"}, "ground_state": {"method": "r²SCAN+rVV10", "program": "our DFT code", "energy_above_hull_meV_per_atom": 289, "magnetic_order": "none"}, "notes_on_the_results": {"notes": ["The remaining notes are on the crystal's structure and ground state.", "Its volume ends 7% smaller than in the measured structure from which it began. The calculation leaves out thermal and zero-point expansion."]}, "run_times": {"this_property": ["Our DFT code, r²SCAN+rVV10 single point with Bader charges (40 atoms, 96 k-points): 13 s on 16 vCPUs (AMD EPYC)."]}}